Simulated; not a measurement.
{"formula": "Y6Ni20P13", "space_group": "P-6", "property": "electric field gradients and quadrupole couplings", "method": {"name": "r²SCAN", "program": "our DFT code", "known_error": "In our tests on 74 crystals, 83 quadrupole couplings of various elements lay typically 10% from the measured ones, and within 25% four times in five, though small ones can be far off."}, "notes": ["The gradients are for atoms at rest. Vzz is the tensor's principal value of largest size. A coupling is the size of eQVzz/h, for the isotope's tabulated quadrupole moment Q (Stone, IAEA, INDC(NDS)-0833, 2021). A site's number counts its element's sites in the structure's order."], "caution": "Some of these results are doubtful; see the notes after them.", "values": {"sites": {"Y1": {"Vzz_1e21_V_per_m2": 1.12, "asymmetry": 0.22}, "Y2": {"Vzz_1e21_V_per_m2": 1.59, "asymmetry": 0.2}, "Ni1": {"Vzz_1e21_V_per_m2": 1.55, "asymmetry": 0.0, "Vzz_axis": "along c", "isotope": "61Ni", "quadrupole_coupling_size_MHz": 6.06, "highest_NQR_line_MHz": 3.03}, "Ni2": {"Vzz_1e21_V_per_m2": 1.14, "asymmetry": 0.0, "Vzz_axis": "along c", "isotope": "61Ni", "quadrupole_coupling_size_MHz": 4.47, "highest_NQR_line_MHz": 2.24}, "Ni3": {"Vzz_1e21_V_per_m2": -1.5, "asymmetry": 0.81, "Vzz_axis": "along c", "isotope": "61Ni", "quadrupole_coupling_size_MHz": 5.86, "highest_NQR_line_MHz": 3.23}, "Ni4": {"Vzz_1e21_V_per_m2": 2.16, "asymmetry": 0.47, "Vzz_axis": "at right angles to c (towards a neighbouring P)", "isotope": "61Ni", "quadrupole_coupling_size_MHz": 8.48, "highest_NQR_line_MHz": 4.39}, "Ni5": {"Vzz_1e21_V_per_m2": 1.78, "asymmetry": 0.55, "Vzz_axis": "at right angles to c (towards a neighbouring P)", "isotope": "61Ni", "quadrupole_coupling_size_MHz": 6.99, "highest_NQR_line_MHz": 3.67}, "Ni6": {"Vzz_1e21_V_per_m2": -1.42, "asymmetry": 0.71, "Vzz_axis": "along c", "isotope": "61Ni", "quadrupole_coupling_size_MHz": 5.58, "highest_NQR_line_MHz": 3.02}, "Ni7": {"Vzz_1e21_V_per_m2": 1.71, "asymmetry": 0.35, "Vzz_axis": "at right angles to c", "isotope": "61Ni", "quadrupole_coupling_size_MHz": 6.71, "highest_NQR_line_MHz": 3.42}, "Ni8": {"Vzz_1e21_V_per_m2": 1.16, "asymmetry": 0.77, "Vzz_axis": "along c", "isotope": "61Ni", "quadrupole_coupling_size_MHz": 4.53, "highest_NQR_line_MHz": 2.48}, "P1": {"Vzz_1e21_V_per_m2": 3.99, "asymmetry": 0.0}, "P2": {"Vzz_1e21_V_per_m2": 1.25, "asymmetry": 0.7}, "P3": {"Vzz_1e21_V_per_m2": -2.55, "asymmetry": 0.31}, "P4": {"Vzz_1e21_V_per_m2": -1.27, "asymmetry": 0.89}, "P5": {"Vzz_1e21_V_per_m2": -0.88, "asymmetry": 0.59}}}, "structure": {"cell": {"a": 12.578, "c": 3.743}, "sites": [["Y", "3j", 0.1365, 0.5215, 0], ["Y", "3k", 0.1971, 0.1457, 0.5], ["Ni", "1a", 0, 0, 0], ["Ni", "1d", "1/3", "2/3", 0.5], ["Ni", "3j", 0.1053, 0.7504, 0], ["Ni", "3j", 0.3477, 0.0928, 0], ["Ni", "3j", 0.5622, 0.1383, 0], ["Ni", "3k", 0.0783, 0.3112, 0.5], ["Ni", "3k", 0.4214, 0.4038, 0.5], ["Ni", "3k", 0.5184, 0.262, 0.5], ["P", "1e", "2/3", "1/3", 0], ["P", "3j", 0.0517, 0.1963, 0], ["P", "3j", 0.3844, 0.2867, 0], ["P", "3k", 0.1899, 0.7203, 0.5], ["P", "3k", 0.4349, 0.0563, 0.5]], "relaxed_in": "r²SCAN", "starting_structure": "a calculated one from the Materials Project"}, "ground_state": {"method": "r²SCAN", "program": "our DFT code", "energy_above_hull_meV_per_atom": 0, "magnetic_order": "none"}, "notes_on_the_results": {"notes": ["By Löwdin's projections, Ni4's d orbitals hold 8.90 electrons, and dxy + dx²−y² − (dxz + dyz)/2 − dz² is +0.08, with z along the axis of Vzz; Ni5's d orbitals hold 8.89 electrons, and dxy + dx²−y² − (dxz + dyz)/2 − dz² is +0.06, with z along the axis of Vzz; Ni7's d orbitals hold 8.89 electrons, and dxy + dx²−y² − (dxz + dyz)/2 − dz² is +0.03, with z along the axis of Vzz. These counts move charge from anions to cations, so they compare only between sites with like neighbours, and to about 0.03 electron. A positive imbalance makes Vzz more positive, but uneven p orbitals, which aren't counted, often outweigh it.", "The gradient at Ni1, Ni2, Ni3, Ni4, Ni5, Ni6, Ni7 and Ni8 is less sure than the known error says. In our repeats of gradients over 0.3 × 10²¹ V/m² that passed our other checks, our DFT code's and VASP's sizes differed by over a quarter at 17 of 48 sites of Ni and 12 of 44 of Ir, against 4% of all others.", "At Y1, Y2, P1, P2, P3, P4 and P5, a coarser mesh of k-points may change the gradient by up to a quarter, or by 0.04 × 10²¹ V/m² where it is small.", "Where the asymmetry is near 1, Vzz's sign and axis say little."]}, "run_times": {"this_property": ["Our DFT code, r²SCAN single point with electric field gradients, 2 runs (39 atoms): 74 s (176 k-points) and 1.7 min (224 k-points) on 16 vCPUs (AMD EPYC).", "Our DFT code, r²SCAN single point (39 atoms, 208 k-points): 1.7 min on 16 vCPUs (AMD EPYC).", "Together these used 75 vCPU-minutes."]}}